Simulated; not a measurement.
{"formula": "PtAuAl4", "space_group": "P4/mmm", "property": "electron–phonon coupling and superconductivity", "method": {"name": "Harmonic phonons and their coupling to the electrons by linear response in PBEsol, with spin–orbit coupling, and then the isotropic Eliashberg equations, with an assumed μ* of 0.13, the conventional value (arXiv:cond-mat/9604124), which we take at the phonons' root mean square energy", "program": "dft", "known_error": "In our tests on 11 heavy superconductors it gave 0.4 to 3.4 times the measured transition temperatures, and typically 0.8 times."}, "notes": ["The mesh of phonons stands for a supercell 12 Å wide. The electrons' smearing of 0.4 eV, with which the phonons were calculated, can hide a weak charge-density wave. For the sums over the Fermi surface, the phonons and their coupling were interpolated onto a much denser mesh.", "With an eighth of the points on the mesh for the Fermi surface, λ comes out within 1%, and the transition within 0.1 K. The full mesh's density of states is within 3% of the converged one. The phonons' own mesh wasn't refined. At q = (0.5, 0, 0), q = (0.5, 0, 0.5), q = (0.5, 0.5, 0) and q = (0.5, 0.5, 0.5) in the reciprocal axes of the cell that is given, where a distortion would double the primitive cell, the phonons are merely interpolated, so an instability there could be missed.", "A transition temperature of zero means that none was found down to 0.1 K.", "Our own script gets the gap at 0 K, which is Δ and not 2Δ, from the isotropic transition by Mitrović's fit, the coherence length from that gap, and the penetration depth from λ and the plasma energy, as means over directions for a crystal without defects.", "It's in PBEsol since we don't run r²SCAN's linear response with spin–orbit coupling."], "caution": "Some of these results are doubtful; see the notes after them.", "values": {"electron_phonon_coupling_lambda": 0.37, "lambda_by_the_element_that_moves": {"Pt": 0.08, "Au": 0.09, "Al": 0.2}, "three_lowest_branches_share_of_lambda_percent": 35, "most_strongly_coupled_share_of_the_zone_that_gives_half_of_lambda_percent": 41, "superconducting_temperature_K": 0.14, "superconducting_temperature_at_other_mu_star_K": {"0.10": 0.4, "0.16": 0}, "superconducting_temperature_anisotropic_K": 0.14, "superconducting_temperature_by_mcmillans_formula_K": 0.19, "superconducting_temperature_by_allen_and_dynes_formula_K": 0.19, "superconducting_gap_meV": 0.021, "london_penetration_depth_nm": 33, "coherence_length_nm": 7000, "sommerfeld_coefficient_with_phonon_enhancement_mJ_per_K2_per_mol_of_formula_units": 6.9, "states_of_both_spins_at_fermi_level_per_eV_per_atom": 0.36, "plasma_energy_eV": 7.0, "root_mean_square_fermi_speed_1e6_m_per_s": 0.97, "coupling_weighted_logarithmic_mean_phonon_energy_meV": 17, "coupling_weighted_root_mean_square_phonon_energy_meV": 25, "lambda_times_mean_square_phonon_energy_meV2": 240, "phonon_energy_below_which_half_of_lambda_lies_meV": 26, "highest_phonon_energy_meV": 44}, "structure": {"cell": {"a": 4.2, "c": 6.004}, "sites": [["Pt", "1a", 0, 0, 0], ["Au", "1d", 0.5, 0.5, 0.5], ["Al", "4i", 0, 0.5, 0.2407]], "relaxed_in": "r²SCAN", "starting_structure": "a calculated one from the Alexandria database"}, "ground_state": {"method": "r²SCAN", "program": "dft", "energy_above_hull_meV_per_atom": 0, "magnetic_order": "none"}, "notes_on_the_results": {"notes": ["The values aren't for the structure given, but for the one to which it relaxes again in PBEsol without spin–orbit coupling, where its volume is 0.4% smaller.", "The anisotropic transition temperature is from equations that let the gap vary over the Fermi surface, and follow the density of states away from the Fermi level. At a quarter of that temperature, the middle 90% of the states at the Fermi level have gaps of 0.019 to 0.025 meV, a spread of 26% of their mean. With a transition under 1 K, that spread is unsure, and isn't among the values."]}, "run_times": {"this_property": ["PBEsol single point, 2 runs (6 atoms): 4 s (96 k-points) and 10 s (810 k-points) on 4 vCPUs (Intel Xeon).", "PBEsol relaxation, 2 runs (6 atoms, 4 steps): 8 s (384 k-points) and 12 s (810 k-points) on 4 vCPUs (Intel Xeon).", "PBEsol+SOC DFPT electron–phonon coupling with its ground state, Boltzmann resistivity and Eliashberg equations (6 atoms, 486 k-points, 18-point q-mesh, 9,216-point fine k- and q-mesh): 9.6 min on 60 vCPUs (Intel Xeon).", "Together these used 9.7 vCPU-hours."]}}